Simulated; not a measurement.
{"formula": "CaNi2Al", "space_group": "Pmmn", "property": "relaxed structure and formation energy", "method": {"name": "r²SCAN", "program": "dft", "known_error": "On alloys and other crystals with few anions or none in our tests, it missed measured formation enthalpies by 0.05 eV per atom and volumes by 1.5% on average. Its competing phases and elements may have used any of our builds. Put on one zero, their energies agreed within 0.13 meV per atom in nine of ten, but about one magnetic run in fifty ended in another state."}, "notes": ["A learned potential took the relaxation's first steps, and DFT finished it. No distortion of lower symmetry was looked for, except any that an order of spins or orbitals brings, so the crystal may be unstable against one.", "The hull is built from a list of measured and predicted phases of these elements, in the same method. Most of those were relaxed by a learned potential and then loosely by DFT, which in a few left the potential's cell as it was.", "In our tests the cohesive energies of 22 transition metals missed by 0.4 eV per atom on average, and a compound carries its elements' errors in proportion.", "The states at the Fermi level are averaged over about 0.1 eV.", "The formation energy is relative to fcc Ca, ferromagnetic fcc Ni and fcc Al."], "values": {"formation_energy_eV_per_atom": -0.346, "energy_above_hull_meV_per_atom": 52, "cohesive_energy_eV_per_atom": 4.09, "band_gap_eV": 0.0, "states_at_fermi_level_per_eV_per_atom": 0.41, "unenhanced_sommerfeld_coefficient_mJ_per_K2_per_mol_of_atoms": 0.96, "density_g_per_cm3": 4.28, "volume_Å3_per_atom": 17.89, "magnetic_order": "none", "dimensions_of_bonding": 3, "is_polar": false, "nearest_neighbours_Å": {"Ni–Al": 2.38, "Ca–Ni": 2.86}, "neighbours": {"Ca": "8 Ni (2 at 2.86, 2 at 3.08 and 4 at 3.18 Å) and 6 Al (2 at 3.38, 2 at 3.40 and 2 at 3.48 Å)", "Ni": "3 Al (2 at 2.38 and 1 at 2.41 Å), 3 Ni (1 at 2.45 and 2 at 2.50 Å) and 4 Ca (1 at 2.86, 1 at 3.08 and 2 at 3.18 Å)", "Al": "6 Ni (4 at 2.38 and 2 at 2.41 Å) and 6 Ca (2 at 3.38, 2 at 3.40 and 2 at 3.48 Å) [distorted icosahedron]"}, "lowest_mixture_of_other_formulas": [{"formula": "Ca3Ni2", "space_group": "C2/m", "share_of_atoms": 0.417, "formation_energy_eV_per_atom": -0.102, "structure_is_from": "our own calculations"}, {"formula": "Ni5Al3", "space_group": "Cmmm", "share_of_atoms": 0.333, "formation_energy_eV_per_atom": -0.559, "structure_is_from": "the Materials Project"}, {"formula": "NiAl", "space_group": "Pm-3m", "share_of_atoms": 0.25, "formation_energy_eV_per_atom": -0.676, "structure_is_from": "the Materials Project"}], "energy_above_that_mixture_meV_per_atom": 52}, "structure": {"origin_choice": 2, "cell": {"a": 4.079, "b": 6.476, "c": 5.417}, "sites": [["Ca", "2a", 0.25, 0.25, 0.1342], ["Ni", "4e", 0.25, 0.061, 0.6122], ["Al", "2b", 0.25, 0.75, 0.3684]], "relaxed_in": "r²SCAN", "before_relaxation": {"source": "a calculated one from the Alexandria database", "space_group": "Pmmn", "origin_choice": 2, "cell": {"a": 4.137, "b": 6.444, "c": 5.455}, "sites": [["Ca", "2a", 0.25, 0.25, 0.1351], ["Ni", "4e", 0.25, 0.0599, 0.6161], ["Al", "2b", 0.25, 0.75, 0.363]]}}, "notes_on_the_results": {"notes": ["Another structure of this formula, one from Alexandria in space group P6_3/mmc, lies 11 meV per atom below the crystal. That structure has a formation energy of −0.357 eV per atom and 17.9 Å³ per atom, and is listed with 8 atoms in its primitive cell. On its own mesh of k-points, that structure's gap is zero in r²SCAN.", "No lower state came from starting with parallel spins."]}, "run_times": {"relaxation_and_ground_state": ["The learned potential PET-OMat, first guess at the structure, which DFT may not use (8 atoms): 9 s on 4 vCPUs (AMD EPYC).", "r²SCAN single point, 5 runs (8 atoms): from 10 s (72 k-points, spin-polarised) to 19 s (630 k-points) on 4 vCPUs (AMD EPYC), summing to 68 s.", "r²SCAN relaxation (8 atoms, 280 k-points, 5 steps): 12 s on 16 vCPUs (Intel Xeon).", "r²SCAN single point with band energies (8 atoms, 300 k-points, bands at 272 k-points): 13 s on 16 vCPUs (Intel Xeon).", "Together these used 12 vCPU-minutes."]}}